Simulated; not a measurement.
{"formula": "K2Mn3(AsO4)3", "space_group": "C2/c", "property": "orbital make-up of the electronic states", "method": {"name": "r²SCAN+U (U = 1.7 eV on Mn), with Löwdin's projections of the states", "program": "our DFT code", "known_error": "In our tests on eleven compounds of Cr to Ni, VASP's U, which acts on other orbitals than our DFT code's, gave the d states 1 to 9 points more of the valence edge, in one made the lowest empty state another band's, and moved the d states' centre up by up to 0.4 eV and the anion's p down by up to 0.6 in the five where those were compared, while another choice of orbitals often changes a share by 10 to 60% of itself."}, "notes": ["Our DFT code projects the states on free atoms' orbitals, made orthogonal by Löwdin's method, and our own script averages over energy, so counts and shares are approximate.", "A shell's centre is the mean energy of the middle 80% of its filled states, over all its element's atoms, and its marks are the means around their 10% and 90% points. Its count includes its share of the bonds, so a formally empty shell has one too.", "What a shell has below the lowest energy that is counted, as in the 2s bands of N, O and F, is left out, so its count can be short.", "Energies are from the Fermi level, and states are counted down to −12 eV, or −17 for K 3p and As 4s. A shell may have gaps between its marks, so its centre is a mean and needn't be a level. Weight in a distant band can pull a mark far out, and the centre too.", "The U lowers the filled states of the shell that it acts on and raises the empty ones, so these figures depend on its size.", "Densities of states are of both spins, and are converged to about 5%, except beside narrow peaks and in dips. Those at the Fermi level are averaged over about 0.1 eV, so beside a steep edge they take in its tail.", "The empty d shell of K isn't projected on, though those of Ca, Sr and Ba are. So the other atoms' figures take in part of that weight, and can read up to about a fifth higher than they would beside one of those three.", "The rest of the states lies in shells that aren't named, such as most elements' outer s, or in no orbital, as between the atoms. Most metals' empty p shells aren't projected on, so their neighbours' counts and shares take in part of that weight.", "The remaining notes are on the crystal's structure and ground state.", "r²SCAN+U can choose the wrong magnetic order, or give one to a crystal that really has none."], "caution": "The crystal's structure or ground state is in some doubt; see the notes after the results.", "values": {"filled_shells": {"K 3p": {"electrons_per_atom": 6.0, "centre_eV": -12.32, "lower_mark_eV": -12.8, "upper_mark_eV": -11.8}, "Mn 3d": {"electrons_per_atom": 5.1, "centre_eV": -3.09, "lower_mark_eV": -5.5, "upper_mark_eV": -0.9}, "As 4s": {"electrons_per_atom": 0.5, "centre_eV": -9.8, "lower_mark_eV": -10.2, "upper_mark_eV": -8.2}, "As 4p": {"electrons_per_atom": 1.2, "centre_eV": -6.08, "lower_mark_eV": -7.0, "upper_mark_eV": -3.6}, "O 2p": {"electrons_per_atom": 5.1, "centre_eV": -3.83, "lower_mark_eV": -7.1, "upper_mark_eV": -1.9}}, "states_at_the_fermi_level_per_eV_per_atom": 0.05, "mean_states_per_eV_per_atom_in_ranges_from_the_fermi_level": {"−1.5 to 0 eV": 0.16, "−0.3 to 0 eV": null, "0 to 0.3 eV": 0.12, "0 to 1.5 eV": 0.033}, "shares_at_the_fermi_level_percent": {"Mn 3d": 51, "O 2p": 41, "As 4p": 1, "the rest": 6}, "states_at_the_fermi_level_per_eV_per_atom_of_its_element": {"Mn 3d": 0.17, "As 4s": 0.002, "As 4p": 0.005, "O 2p": 0.034}}, "structure": {"cell": {"a": 12.438, "b": 13.024, "c": 7.01, "beta": 113.72}, "sites": [["K", "4a", 0, 0, 0], ["K", "4e", 0, 0.4904, 0.25], ["Mn", "4e", 0, 0.7589, 0.25], ["Mn", "8f", 0.2231, 0.3397, 0.6344], ["As", "4e", 0, 0.2231, 0.25], ["As", "8f", 0.2392, 0.3858, 0.1223], ["O", "8f", 0.0419, 0.2963, 0.4707], ["O", "8f", 0.107, 0.1376, 0.2723], ["O", "8f", 0.1187, 0.1139, 0.834], ["O", "8f", 0.1567, 0.336, 0.8831], ["O", "8f", 0.1862, 0.495, 0.6291], ["O", "8f", 0.2217, 0.3142, 0.3129]], "relaxed_in": "r²SCAN+U (U = 1.7 eV on Mn)", "starting_structure": "a calculated one from the Materials Project"}, "ground_state": {"method": "r²SCAN+U", "program": "our DFT code", "energy_above_hull_meV_per_atom": 0, "magnetic_order": "ferrimagnetic", "kind_of_order_is_decided_in_this_method": false}, "notes_on_the_results": {"notes": ["No value is given for the mean density of states from −0.3 to 0 eV, since the k-mesh may be too coarse for it.", "Within 1.5 eV of the Fermi level the density of states, per eV and atom and averaged over about 0.1 eV, is highest (0.37) at −0.30 eV. It stays above half of that from −0.38 to −0.18 eV. Within 1.5 eV of the Fermi level it is lowest (0.000) at the upper end of that range.", "The remaining notes are on the crystal's structure and ground state.", "The magnetic order is undecided, since the lowest states are too close to rank with confidence.", "The electrons with a U may settle in several states, and this is the lowest that a search found in this cell.", "The crystal comes out as a metal with its U, which suits insulators: a U favours moments, and an order of charges or orbitals that would open a gap can be missed.", "r²SCAN+U can leave a compound of trivalent Mn without a gap, and in another magnetic order, where the real one is an insulating antiferromagnet."]}, "run_times": {"this_property": ["Our DFT code, r²SCAN+U single point with density of states (40 atoms, 96 k-points, 640-point k-mesh for the density of states, spin-polarised): 14 min on 16 vCPUs (AMD EPYC)."]}}